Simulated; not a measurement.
{"formula": "Ca3PN", "space_group": "Pnma", "property": "relaxed structure and formation energy", "method": {"name": "r²SCAN", "program": "dft", "known_error": "On compounds other than oxides and halides in our tests, it missed measured formation enthalpies by 0.06 eV per atom and volumes by 1.6% on average. Its competing phases and elements may have used any of our builds. Put on one zero, their energies agreed within 0.13 meV per atom in nine of ten, but about one magnetic run in fifty ended in another state."}, "notes": ["A learned potential took the relaxation's first steps, and DFT finished it. No distortion of lower symmetry was looked for, except any that an order of spins or orbitals brings, so the crystal may be unstable against one.", "The hull is built from a list of measured and predicted phases of these elements, in the same method. Most of those were relaxed by a learned potential and then loosely by DFT, which in a few left the potential's cell as it was.", "A label such as Ca1 counts that element's sites, in the structure's order.", "The formation energy is relative to fcc Ca, black P (measured enthalpies usually start from red P or else from white P, which lies higher) and N₂ molecules.", "The gap in r²SCAN is typically 20 to 30% too narrow, by our tests."], "values": {"formation_energy_eV_per_atom": -1.247, "energy_above_hull_meV_per_atom": 0, "cohesive_energy_eV_per_atom": 4.13, "band_gap_eV": 1.56, "gap_is_direct": true, "least_direct_gap_eV": 1.56, "density_g_per_cm3": 2.63, "volume_Å3_per_atom": 20.85, "magnetic_order": "none", "dimensions_of_bonding": 3, "is_polar": false, "nearest_neighbours_Å": {"Ca–N": 2.39, "Ca–P": 2.93}, "neighbours": {"Ca1": "2 N at 2.39 Å (158° apart) and 2 P at 2.95 and 3.02 Å [CaN₂P₂, with angles of 91, 100, 106 and 158°; 2 more P at 3.71 to 3.75 Å]", "Ca2": "2 N at 2.40 and 2.41 Å (156° apart) and 3 P (1 at 2.93, 1 at 3.24 and 1 at 3.25 Å) [CaN₂P₃ square pyramid]", "P": "8 Ca at 2.93 to 3.25 Å", "N": "6 Ca (2 at 2.39, 2 at 2.40 and 2 at 2.41 Å)"}, "shortest_distances_of_other_pairs_Å": {"Ca–Ca": 3.36}, "lowest_mixture_of_other_formulas": [{"formula": "Ca3N2", "space_group": "Ia-3", "share_of_atoms": 0.5, "formation_energy_eV_per_atom": -0.953, "structure_is_from": "the Materials Project"}, {"formula": "Ca3P2", "space_group": "C2/m", "share_of_atoms": 0.5, "formation_energy_eV_per_atom": -1.334, "structure_is_from": "OQMD"}], "energy_above_that_mixture_meV_per_atom": -104}, "measured": ["Measured on Ca3PN (Pm-3m): volume 21.16 Å³/atom (diffraction)."], "structure": {"cell": {"a": 6.701, "b": 9.403, "c": 6.616}, "sites": [["Ca", "4c", 0.0183, 0.25, 0.0653], ["Ca", "8d", 0.2089, 0.0345, 0.7087], ["P", "4c", 0.4628, 0.25, 0.9929], ["N", "4a", 0, 0, 0]], "relaxed_in": "r²SCAN", "before_relaxation": {"source": "a guess, made by putting other elements into another crystal's structure, and relaxing or resizing it with learned potentials", "space_group": "Pnma", "cell": {"a": 6.684, "b": 9.403, "c": 6.617}, "sites": [["Ca", "4c", 0.015, 0.25, 0.0647], ["Ca", "8d", 0.2089, 0.0334, 0.7086], ["P", "4c", 0.4626, 0.25, 0.9928], ["N", "4a", 0, 0, 0]]}}, "notes_on_the_results": {"notes": ["Through its 2 P and 2 N, Ca1 shares edges with 6 Ca, and corners with 12 Ca (Ca–N/P–Ca 88 to 180°). Through its 3 P and 2 N, Ca2 shares edges with 9 Ca, and corners with 13 Ca (Ca–N/P–Ca 91 to 180°).", "Another structure of this formula, one from the Materials Project in space group Pm-3m, lies 28 meV per atom above the crystal.", "The relaxed crystal is itself among the listed phases, one built by analogy with a form of Ca₃AsN.", "No moments survive from a start with parallel spins.", "The band gap is direct, at Γ."]}, "run_times": {"relaxation_and_ground_state": ["The learned potential PET-MAD, first guess at the structure, which DFT may not use (20 atoms): 18 s on 4 vCPUs (AMD EPYC).", "r²SCAN single point, 2 runs (20 atoms): 21 s (24 k-points, spin-polarised) and 25 s (96 k-points) on 4 vCPUs (AMD EPYC).", "r²SCAN relaxation (20 atoms, 24 k-points, 5 steps): 11 s on 16 vCPUs (AMD EPYC).", "r²SCAN single point with band energies (20 atoms, 24 k-points, bands at 52 k-points): 13 s on 16 vCPUs (AMD EPYC).", "r²SCAN single point with band energies (20 atoms, 24 k-points, bands at 4 k-points): 12 s on 4 vCPUs (AMD EPYC).", "Together these used 11 vCPU-minutes."]}}